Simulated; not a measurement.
{"material": "AlN with In on 8.33% of the cation sites, with the dopants in quasi-random arrangement 2, stress-free", "series": ["AlN with 4 In on cation sites, in a cell of 48 formula units, stress-free: the dopants' arrangement changes", "AlN with 4 X on cation sites, in a cell of 48 formula units, with the dopants in quasi-random arrangement 2, stress-free: the element X changes", "AlN with n In on cation sites, in a cell of 48 formula units, with the dopants in quasi-random arrangement 2, stress-free: the number n changes"], "method": "Plane-wave PAW DFT in our DFT code, with static nuclei, in a neutral periodic cell of 48 formula units, Al44In4N48. Structures were searched with the learned potential PET-MAD, which also proposed the steps, and relaxed on r²SCAN+rVV10's forces at the k-point (¼, ¼, ¼). Values in r²SCAN, PBEsol and LDA are each relaxed again in that functional, on its own lattice, and HSE06's are single points on the r²SCAN+rVV10 structures. Energies, gaps and charges are taken on four k-points that include Γ, after a search for lower electronic states, which also tries spin in the main method, and in the others if the gap is narrow. A gap is between the last filled and the first empty level there, a defect's included. The smooth cutoff is centred at 570 eV, or 510 eV in HSE06. The cell's size and c/a are free, and it keeps its hexagonal or cubic shape. The cations are in one fixed quasi-random arrangement. Coordinations are Hoppe's effective ones, with their weighted bond lengths. The layered structure is the wurtzite's own cell, relaxed with each column's mean buckling held at zero, so it needn't be a minimum. Rock salt and zinc blende have a quasi-random arrangement of their own. Two cells' levels are lined up by the mean electrostatic potential at their N atoms. There is no vibrational, surface or interface energy.", "known_errors": ["The checks against measurements give mean differences, for r²SCAN+rVV10 unless another method is named. Our marks were set beforehand. A value's is in brackets, and changes between compositions or stresses have to be within 50% of their size, with 80% going the right way.", "The lattice constant a, against AlScN and GaScN films: 0.8% off on 13 values (mark 1%); the changes are 31% off; 9 of 9 go the right way. This met our marks.", "The ratio c/a, against AlScN, AlBN, GaScN and ZnMgO films: 0.9% off on 20 values (mark 1.5%); the changes are 33% off; 12 of 12 go the right way. This met our marks.", "The HSE06 gap, against AlScN, AlBN, AlYN and ZnMgO films: 12% off on 13 values (mark 10%); the changes are 39% off; 7 of 8 go the right way. This missed our marks.", "The dopant's share past which rock salt is lower than wurtzite, against where it first appears in films: 33% off on 4 values (mark 25%). This missed our marks. It's 49% against 35 to 40% in AlScN, 37% against 58% in ZnMgO, and 19% against 30% in AlCrN.", "Other dopants weren't checked, nor the effects of vacancies or strain.", "VASP's r²SCAN+rVV10 differs by 1% on 7 energies (of 339 meV per formula unit on average).", "In undoped crystals, on 33 energies (of 350 meV per formula unit on average), the differences from the RPA are 3% for r²SCAN+rVV10, 5% for r²SCAN, 9% for PBEsol, 6% for LDA and 4% for HSE06.", "A doped cell's stress-free phases are searched twice, the second time harder. So a lower form may remain.", "Another quasi-random arrangement of the dopants changed 36 energies between phases by 5% on average, and 27 meV per formula unit at most."], "energy_over_the_wurtzite_phase_meV_per_formula_unit": {"layered hexagonal (held flat)": {"r²SCAN+rVV10": 267.0, "r²SCAN": 276.8, "PBEsol": 234.2, "LDA": 234.7, "HSE06": 266.3, "methods_agree_on_the_sign": "yes"}, "rock salt": {"r²SCAN+rVV10": 393.5, "r²SCAN": 436.3, "PBEsol": 306.9, "LDA": 298.3, "HSE06": 392.4, "methods_agree_on_the_sign": "yes"}, "zinc blende": {"r²SCAN+rVV10": 37.0, "r²SCAN": 37.4, "PBEsol": 33.7, "LDA": 33.7, "HSE06": 41.4, "methods_agree_on_the_sign": "yes"}}, "lowest_of_these": {"r²SCAN+rVV10": "wurtzite", "r²SCAN": "wurtzite", "PBEsol": "wurtzite", "LDA": "wurtzite", "HSE06": "wurtzite"}, "changes": {"from": "AlN with In on 8.33% of the cation sites, stress-free", "the wurtzite phase's own energy, in meV per formula unit": {"r²SCAN+rVV10": 3.0, "r²SCAN": 3.0, "PBEsol": 2.6, "LDA": 2.6, "HSE06": 2.9, "methods_agree_on_the_sign": "yes"}, "the layered hexagonal (held flat) phase's energy over the wurtzite phase's, in meV per formula unit": {"r²SCAN+rVV10": 0.6, "r²SCAN": 0.7, "PBEsol": 0.5, "LDA": 0.5, "HSE06": 0.6, "methods_agree_on_the_sign": "too close to tell"}, "the rock salt phase's energy over the wurtzite phase's, in meV per formula unit": {"r²SCAN+rVV10": -3.0, "r²SCAN": -3.0, "PBEsol": -2.6, "LDA": -2.6, "HSE06": -2.9, "methods_agree_on_the_sign": "yes"}, "the zinc blende phase's energy over the wurtzite phase's, in meV per formula unit": {"r²SCAN+rVV10": -2.9, "r²SCAN": -2.9, "PBEsol": -2.5, "LDA": -2.5, "HSE06": -2.9, "methods_agree_on_the_sign": "yes"}, "the wurtzite phase's gap, in eV": {"r²SCAN+rVV10": 0.01, "r²SCAN": 0.01, "PBEsol": 0.01, "LDA": 0.01, "HSE06": 0.01, "methods_agree_on_the_sign": "too close to tell"}, "the wurtzite phase's last filled and first empty levels, in eV": {"HSE06": [-0.03, -0.02]}}, "phases": {"wurtzite": {"search": "PET-MAD relaxed 51 starts, of which 51 kept this phase, and r²SCAN+rVV10 refined 2.", "r²SCAN+rVV10": {"a_A": 3.138, "c_A": 5.038, "c_over_a": 1.605, "mean_u": 0.381, "least_and_most_buckling_of_a_column_A": [0.49, 0.64], "volume_per_cation_site_A3": 21.48, "by_element": {"Al": {"coordination": 4.0, "bond_A": 1.895, "bader_charge_e": 2.5}, "In": {"coordination": 4.0, "bond_A": 2.103, "bader_charge_e": 1.55}, "N": {"coordination": 3.9, "bond_A": 1.903, "bader_charge_e": -2.42}}}, "r²SCAN": {"a_A": 3.142, "c_A": 5.045}, "PBEsol": {"a_A": 3.146, "c_A": 5.049}, "LDA": {"a_A": 3.121, "c_A": 5.009}, "gap_eV": {"r²SCAN+rVV10": 4.02, "r²SCAN": 4.03, "PBEsol": 3.37, "LDA": 3.61, "HSE06": 4.8}}, "layered hexagonal (held flat)": {"r²SCAN+rVV10": {"a_A": 3.324, "c_A": 4.23, "c_over_a": 1.273, "mean_u": 0.5, "least_and_most_buckling_of_a_column_A": [0.0, 0.0], "volume_per_cation_site_A3": 20.23, "by_element": {"Al": {"coordination": 4.6, "bond_A": 1.95, "bader_charge_e": 2.52}, "In": {"coordination": 4.8, "bond_A": 2.133, "bader_charge_e": 1.66}, "N": {"coordination": 4.5, "bond_A": 1.96, "bader_charge_e": -2.45}}}, "r²SCAN": {"a_A": 3.327, "c_A": 4.238}, "PBEsol": {"a_A": 3.334, "c_A": 4.238}, "LDA": {"a_A": 3.309, "c_A": 4.197}, "gap_eV": {"r²SCAN+rVV10": 3.26, "r²SCAN": 3.27, "PBEsol": 2.67, "LDA": 2.9, "HSE06": 4.03}, "last_filled_and_first_empty_levels'_shifts_from_the_wurtzite_phase_eV": {"HSE06": [1.08, 0.31]}}, "rock salt": {"search": "PET-MAD relaxed 51 starts, of which 51 kept this phase, and r²SCAN+rVV10 refined 2.", "r²SCAN+rVV10": {"a_A": 4.1, "volume_per_cation_site_A3": 17.22, "by_element": {"Al": {"coordination": 5.9, "bond_A": 2.034, "bader_charge_e": 2.54}, "In": {"coordination": 6.0, "bond_A": 2.173, "bader_charge_e": 1.75}, "N": {"coordination": 5.9, "bond_A": 2.042, "bader_charge_e": -2.47}}}, "r²SCAN": {"a_A": 4.105}, "PBEsol": {"a_A": 4.11}, "LDA": {"a_A": 4.075}, "gap_eV": {"r²SCAN+rVV10": 4.82, "r²SCAN": 4.81, "PBEsol": 3.92, "LDA": 4.05, "HSE06": 5.46}, "last_filled_and_first_empty_levels'_shifts_from_the_wurtzite_phase_eV": {"HSE06": [0.72, 1.38]}}, "zinc blende": {"search": "PET-MAD relaxed 51 starts, of which 51 kept this phase, and r²SCAN+rVV10 refined 2.", "r²SCAN+rVV10": {"a_A": 4.415, "volume_per_cation_site_A3": 21.51, "by_element": {"Al": {"coordination": 4.0, "bond_A": 1.895, "bader_charge_e": 2.49}, "In": {"coordination": 4.0, "bond_A": 2.109, "bader_charge_e": 1.52}, "N": {"coordination": 3.9, "bond_A": 1.904, "bader_charge_e": -2.41}}}, "r²SCAN": {"a_A": 4.42}, "PBEsol": {"a_A": 4.425}, "LDA": {"a_A": 4.39}, "gap_eV": {"r²SCAN+rVV10": 3.67, "r²SCAN": 3.71, "PBEsol": 3.02, "LDA": 3.08, "HSE06": 4.31}, "last_filled_and_first_empty_levels'_shifts_from_the_wurtzite_phase_eV": {"HSE06": [0.03, -0.45]}}}, "r²SCAN+rVV10_structure_of_the_wurtzite_phase": {"cell_A": [[9.414, 0.0, 0.0], [0.0, 10.87, 0.0], [0.0, 0.0, 10.076]], "fractional_positions": {"Al": "0.9978 0.9999 0.9992; 0.1620 0.2469 0.9996; 0.0004 0.1662 0.2500; 0.1609 0.4158 0.2550; 0.9994 0.0003 0.4995; 0.1659 0.2484 0.4998; 0.0025 0.1667 0.7493; 0.1620 0.4141 0.7458; 0.9974 0.4994 0.9993; 0.1612 0.7551 0.0001; 0.0007 0.6666 0.2486; 0.1648 0.9178 0.2495; 0.9991 0.5014 0.4998; 0.1635 0.7523 0.5000; 0.0016 0.6672 0.7499; 0.1652 0.9180 0.7494; 0.3310 0.0040 0.9989; 0.5013 0.2447 0.0010; 0.3302 0.1627 0.2496; 0.3316 0.0004 0.5001; 0.4969 0.2482 0.5016; 0.3285 0.1665 0.7504; 0.5002 0.4175 0.7461; 0.3276 0.6715 0.2600; 0.4985 0.9179 0.2552; 0.3300 0.5005 0.5058; 0.5005 0.7503 0.5003; 0.3288 0.6701 0.7424; 0.4987 0.9163 0.7457; 0.6698 0.0005 0.0047; 0.8372 0.2508 0.0047; 0.6686 0.1626 0.2500; 0.8372 0.4186 0.2497; 0.6680 0.9970 0.4961; 0.8363 0.2518 0.4953; 0.8383 0.4190 0.7496; 0.6761 0.4975 0.9950; 0.8371 0.7488 0.9995; 0.6720 0.6690 0.2549; 0.8356 0.9156 0.2500; 0.6697 0.5003 0.5052; 0.8357 0.7500 0.4998; 0.6703 0.6658 0.7455; 0.8352 0.9122 0.7489", "In": "0.5031 0.4169 0.2530; 0.3288 0.4983 0.9951; 0.5032 0.7536 0.0010; 0.6697 0.1653 0.7501", "N": "0.9992 0.0010 0.1891; 0.1662 0.2503 0.1903; 0.0007 0.1656 0.4382; 0.1647 0.4154 0.4442; 0.9985 0.0005 0.6897; 0.1660 0.2480 0.6880; 0.9975 0.1638 0.9399; 0.1467 0.4055 0.9319; 0.0009 0.5003 0.1894; 0.1652 0.7529 0.1905; 0.0004 0.6667 0.4380; 0.1656 0.9178 0.4392; 0.0009 0.5034 0.6881; 0.1628 0.7537 0.6873; 0.0010 0.6662 0.9405; 0.1645 0.9202 0.9396; 0.3319 0.9974 0.1894; 0.4987 0.2331 0.1876; 0.3318 0.1660 0.4385; 0.5002 0.4177 0.4624; 0.3316 0.0003 0.6893; 0.4838 0.2545 0.6870; 0.3304 0.1692 0.9400; 0.5171 0.4074 0.9361; 0.3156 0.5097 0.2045; 0.4997 0.7491 0.2121; 0.3307 0.6677 0.4483; 0.4980 0.9177 0.4428; 0.3298 0.5010 0.6954; 0.5004 0.7485 0.6907; 0.3163 0.6788 0.9262; 0.5013 0.9371 0.9330; 0.6676 0.9955 0.1942; 0.8344 0.2511 0.1944; 0.6667 0.1666 0.4421; 0.8332 0.4186 0.4383; 0.6688 0.9825 0.6817; 0.8510 0.2590 0.6819; 0.6723 0.1661 0.9598; 0.8372 0.4131 0.9385; 0.6838 0.5097 0.1827; 0.8352 0.7512 0.1896; 0.6687 0.6661 0.4440; 0.8354 0.9155 0.4384; 0.6699 0.4989 0.6920; 0.8369 0.7481 0.6883; 0.6835 0.6593 0.9318; 0.8326 0.9149 0.9400"}}, "run_times": ["one phase's search with PET-MAD, and its r²SCAN+rVV10 relaxations in our DFT code, 6 runs (96 atoms): 125 to 204 s each on 8 vCPUs (AMD EPYC, Intel Xeon).", "one route's r²SCAN+rVV10 relaxations and elastic bands in our DFT code, with starts and steps from PET-MAD (96 atoms): 631 s on 8 vCPUs (Intel Xeon).", "r²SCAN+rVV10 single points in our DFT code, with a search for lower electronic states and Bader charges (96 atoms): 400 s on 8 vCPUs (Intel Xeon).", "the phases, bands and saddle relaxed again in r²SCAN, in our DFT code, with steps from PET-MAD (96 atoms): 292 s on 8 vCPUs (Intel Xeon).", "r²SCAN single points in our DFT code, with a search for lower electronic states (96 atoms): 95 s on 8 vCPUs (Intel Xeon).", "the phases, bands and saddle relaxed again in PBEsol, in our DFT code, with steps from PET-MAD (96 atoms): 215 s on 8 vCPUs (AMD EPYC).", "PBEsol single points in our DFT code, with a search for lower electronic states (96 atoms): 68 s on 8 vCPUs (Intel Xeon).", "the phases, bands and saddle relaxed again in LDA, in our DFT code, with steps from PET-MAD (96 atoms): 361 s on 8 vCPUs (Intel Xeon).", "LDA single points in our DFT code, with a search for lower electronic states (96 atoms): 67 s on 8 vCPUs (Intel Xeon).", "HSE06 single points in our DFT code, with a search for lower electronic states (96 atoms): 586 s on 16 vCPUs (AMD EPYC)."]}